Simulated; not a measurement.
{"formula": "Hf2ZrInC", "space_group": "P4/mmm", "property": "optical response and colour of a metal", "method": {"name": "r²SCAN", "program": "dft", "known_error": "In our tests on 21 metals, its reflectance near 633 nm missed the measured one by 4 percentage points in the median, but by 19 to 28 in copper, TiN and AuAl₂, and in an earlier test by 38 in VN."}, "notes": ["The spectrum is that of independent particles, without local fields or spin–orbit coupling. The free electrons' damping isn't calculated, but taken as 0.1 eV. The transitions between bands are smeared by 0.1 eV, and their lifetimes, which would smooth peaks and dips, are left out.", "A reflectance is a flat surface's at normal incidence, and the colour is that of its mirror reflection in daylight. They and ε are means over polarisations. The film is free-standing and has that mean ε, and the sunlight is AM1.5G. The sphere is far smaller than the wavelength, and a value for a range is a mean over photon energy. The dip is the lowest clear local minimum from 390 to 750 nm, and its place is only rough.", "The lowest plasmon is taken as the first energy at which ε₁ rises through zero with an ε₂ under 2, or under 5 if that zero is sharp. The strongest peak of energy loss can lie far higher. Over 8 eV ε₁ often grazes zero, so the plasmon can be many eV wide, and another zero could have counted. Its energy hasn't been tested against measurement."], "structure": {"cell": {"a": 4.493, "c": 4.583}, "sites": [["Hf", "2e", 0, 0.5, 0.5], ["Zr", "1a", 0, 0, 0], ["In", "1c", 0.5, 0.5, 0], ["C", "1b", 0, 0, 0.5]], "relaxed_in": "r²SCAN", "starting_structure": "a calculated one from the Alexandria database"}, "values": {"unscreened_plasma_energy_of_free_electrons_eV": 3.38, "least_unscreened_plasma_energy_over_polarisations_eV": 3.24, "polarisation_of_plasmon_and_onset": "along c", "lowest_plasmon_eV": 9.24, "interband_onset_eV": null, "reflectance_percent": {"450 nm": 58, "550 nm": 47, "633 nm": 42, "650 nm": 42}, "permittivity_at_633_nm": {"ε1": 14, "ε2": 13}, "dip_in_reflectance": {"wavelength_nm": 690, "reflectance_percent": 42}, "interband_ε2": {"0.5 eV": 9.9, "0.75 eV": 19, "1 eV": 19, "1.25 eV": 16, "1.5 eV": 14, "2 eV": 13, "3 eV": 27, "5 eV": 9.5}, "colour_CIELAB": {"L*": 74, "a*": 1, "b*": -11, "C*": 11}, "sunlight_absorbed_by_an_opaque_piece_percent": 52, "daylight_through_a_10_nm_film_percent": 24, "width_of_hyperbolic_range_eV": 0.0, "absorption_of_a_small_sphere_in_water_um2_per_um3": {"400 to 700 nm": 7.2, "700 to 1350 nm": 5.2}, "mean_interband_ε2_from_800_to_2500_nm": 16}, "ground_state": {"method": "r²SCAN", "program": "dft", "energy_above_hull_meV_per_atom": 94, "magnetic_order": "none"}, "notes_on_the_results": {"notes": ["The free electrons' plasma energy is 3.38 eV (3.2 across c and 3.6 along c). The plasmon is given for light polarised along c, where the crystal conducts best. That polarisation's ε₁ first rises through zero at 0.61 eV, but with an ε₂ of 21 that is too damped to count as a plasmon. The lowest zero that is sharp, or has little loss, is the plasmon at 9.24 eV.", "Up to 8 eV, the mean ε₂ of the transitions between bands has local peaks of 20 at 0.9 eV, 34 at 2.8 eV and 10 at 4.9 eV. For light polarised along c, the ε₂ of the transitions between bands is already over 1 at 0.3 eV, the lowest energy that is looked at, so no onset is given. A clear window, in which it stays under 1 just above the plasmon, is looked for only where the plasmon lies under 5 eV.", "Between 0.5 and 5 eV, a small sphere of it in water absorbs with its most prominent peak at 4.40 eV, where its cross-section for each volume is 57 μm² per μm³ and ε is −1.8 + 6.1i for the polarisation that absorbs most. The sphere's plasmon needs ε₁ near −3.5 and a small ε₂.", "From 5.35 eV to 5.66 eV, ε₁ is negative for one polarisation and positive for another, and that is the widest of several such stretches. But to count as hyperbolic it has to be larger in size than ε₂ in both, and no such range is 0.05 eV wide. Within that stretch it comes nearest at 5.59 eV, where ε is −1.1 + 8.0i across c and 1.3 + 9.1i along c."]}, "run_times": {"this_property": ["r²SCAN single point with independent-particle optics (5 atoms, 600 k-points, 150-point k-mesh for the optics, 84 bands, k·p interpolation between the k-points): 54 s on 4 vCPUs (Intel Xeon)."]}}